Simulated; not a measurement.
{"formula": "KBe2B3O7", "space_group": "C2/c", "property": "Raman spectrum", "method": {"name": "harmonic modes at Γ, from force constants, Born charges and Raman tensors by perturbation theory in r²SCAN, with Placzek's formula for a powder's areas at 532 nm and 300 K, off resonance", "program": "The DFT code, with our own scripts for the modes, their symmetries and their areas", "known_error": "In our tests on 40 insulators, half of 110 measured Raman lines were met within 1.4%, and nine in ten within 7%; the line of largest area was the one that is measured strongest in 8 of 10 crystals (whose spectra we took from memory), and no efficiency was set against a measured one."}, "notes": ["Strongest means of largest area. Widths aren't calculated, and a narrow line may stand taller.", "Only a few kinds of bond are examined in naming a mode's motion, so it may also stretch others.", "The remaining notes are on the crystal's structure and ground state.", "The gap in r²SCAN is typically 20 to 30% too narrow, by our tests."], "caution": "Some of these results are doubtful; see the notes after them.", "structure": {"cell": {"a": 10.395, "b": 8.984, "c": 6.531, "beta": 114.71}, "sites": [["K", "4e", 0, 0.1777, 0.25], ["Be", "8f", 0.1545, 0.2097, 0.843], ["B", "4e", 0, 0.5502, 0.25], ["B", "8f", 0.2485, 0.0193, 0.1836], ["O", "4e", 0, 0.7024, 0.25], ["O", "8f", 0.1142, 0.4661, 0.2643], ["O", "8f", 0.1502, 0.0705, 0.6969], ["O", "8f", 0.2211, 0.1658, 0.1174]], "relaxed_in": "r²SCAN", "starting_structure": "a measured one from the Crystallography Open Database"}, "values": {"lines_allowed_by_symmetry": 39, "strongest_line_cm-1": 357, "strongest_line_percent_of_area": 16, "strongest_line_efficiency_1e-9_per_cm_per_sr": 9.5, "total_efficiency_1e-9_per_cm_per_sr": 59, "lines": [{"frequency_cm-1": 91, "symmetry": "Bg", "area_percent_of_strongest": 16, "kinetic_energy_and_motion": "O 60%, K 19%, B 16%; shifts B₃O₇ groups"}, {"frequency_cm-1": 103, "symmetry": "Ag", "area_percent_of_strongest": 48, "kinetic_energy_and_motion": "O 65%, K 16%, B 15%"}, {"frequency_cm-1": 106, "symmetry": "Bg", "area_percent_of_strongest": 18, "kinetic_energy_and_motion": "K 75%, O 20%"}, {"frequency_cm-1": 120, "symmetry": "Bg", "area_percent_of_strongest": 61, "kinetic_energy_and_motion": "O 62%, K 24%"}, {"frequency_cm-1": 142, "symmetry": "Ag", "area_percent_of_strongest": 19, "kinetic_energy_and_motion": "K 77%, O 19%"}, {"frequency_cm-1": 157, "symmetry": "Ag", "area_percent_of_strongest": 10, "kinetic_energy_and_motion": "O 93%; bends B₃O₇ groups"}, {"frequency_cm-1": 158, "symmetry": "Bg", "area_percent_of_strongest": "<1", "kinetic_energy_and_motion": "K 74%, O 20%"}, {"frequency_cm-1": 211, "symmetry": "Bg", "area_percent_of_strongest": 14, "kinetic_energy_and_motion": "O 89%"}, {"frequency_cm-1": 241, "symmetry": "Ag", "area_percent_of_strongest": 42, "kinetic_energy_and_motion": "O 76%, B 17%"}, {"frequency_cm-1": 254, "symmetry": "Bg", "area_percent_of_strongest": "<1", "kinetic_energy_and_motion": "O 83%"}, {"frequency_cm-1": 306, "symmetry": "Bg", "area_percent_of_strongest": 7, "kinetic_energy_and_motion": "O 77%, B 15%"}, {"frequency_cm-1": 357, "symmetry": "Ag", "area_percent_of_strongest": 100, "kinetic_energy_and_motion": "O 81%, B 15%; bends B₃O₇ groups"}, {"frequency_cm-1": 386, "symmetry": "Ag", "area_percent_of_strongest": 6, "kinetic_energy_and_motion": "O 84%; bends B₃O₇ groups"}, {"frequency_cm-1": 406, "symmetry": "Bg", "area_percent_of_strongest": "<1", "kinetic_energy_and_motion": "O 77%"}, {"frequency_cm-1": 414, "symmetry": "Bg", "area_percent_of_strongest": "<1", "kinetic_energy_and_motion": "O 92%; bends B₃O₇ groups"}, {"frequency_cm-1": 428, "symmetry": "Ag", "area_percent_of_strongest": 26, "kinetic_energy_and_motion": "O 94%; bends B₃O₇ groups"}, {"frequency_cm-1": 506, "symmetry": "Ag", "area_percent_of_strongest": 14, "kinetic_energy_and_motion": "Be 53%, O 35%"}, {"frequency_cm-1": 519, "symmetry": "Bg", "area_percent_of_strongest": 14, "kinetic_energy_and_motion": "Be 63%, O 30%"}, {"frequency_cm-1": 571, "symmetry": "Bg", "area_percent_of_strongest": 4, "kinetic_energy_and_motion": "O 52%, Be 40%; bends B₃O₇ groups"}, {"frequency_cm-1": 572, "symmetry": "Ag", "area_percent_of_strongest": 2, "kinetic_energy_and_motion": "Be 43%, O 42%"}, {"frequency_cm-1": 604, "symmetry": "Bg", "area_percent_of_strongest": 2, "kinetic_energy_and_motion": "O 68%, B 20%; bends B₃O₇ groups"}, {"frequency_cm-1": 633, "symmetry": "Bg", "area_percent_of_strongest": 3, "kinetic_energy_and_motion": "O 58%, Be 34%"}, {"frequency_cm-1": 636, "symmetry": "Ag", "area_percent_of_strongest": 9, "kinetic_energy_and_motion": "O 56%, Be 36%; bends B₃O₇ groups"}, {"frequency_cm-1": 694, "symmetry": "Ag", "area_percent_of_strongest": 15, "kinetic_energy_and_motion": "B 76%, O 21%; bends B₃O₇ groups"}, {"frequency_cm-1": 700, "symmetry": "Bg", "area_percent_of_strongest": 6, "kinetic_energy_and_motion": "B 71%, O 18%; bends B₃O₇ groups"}, {"frequency_cm-1": 763, "symmetry": "Bg", "area_percent_of_strongest": "<1", "kinetic_energy_and_motion": "B 70%, O 28%; bends B₃O₇ groups"}, {"frequency_cm-1": 779, "symmetry": "Bg", "area_percent_of_strongest": "<1", "kinetic_energy_and_motion": "O 66%, Be 27%; bends B₃O₇ groups"}, {"frequency_cm-1": 793, "symmetry": "Ag", "area_percent_of_strongest": 18, "kinetic_energy_and_motion": "Be 68%, O 30%; stretches Be–O"}, {"frequency_cm-1": 829, "symmetry": "Bg", "area_percent_of_strongest": 1, "kinetic_energy_and_motion": "O 49%, Be 43%"}, {"frequency_cm-1": 874, "symmetry": "Ag", "area_percent_of_strongest": 90, "kinetic_energy_and_motion": "O 88%; stretches B–O symmetrically"}, {"frequency_cm-1": 895, "symmetry": "Ag", "area_percent_of_strongest": 1, "kinetic_energy_and_motion": "Be 61%, O 34%; stretches Be–O"}, {"frequency_cm-1": 1019, "symmetry": "Bg", "area_percent_of_strongest": 1, "kinetic_energy_and_motion": "O 57%, Be 31%; stretches Be–O"}, {"frequency_cm-1": 1071, "symmetry": "Ag", "area_percent_of_strongest": 15, "kinetic_energy_and_motion": "O 86%; stretches B–O"}, {"frequency_cm-1": 1210, "symmetry": "Bg", "area_percent_of_strongest": 2, "kinetic_energy_and_motion": "B 63%, O 35%; stretches B–O"}, {"frequency_cm-1": 1292, "symmetry": "Ag", "area_percent_of_strongest": 3, "kinetic_energy_and_motion": "B 56%, O 42%; stretches B–O"}, {"frequency_cm-1": 1332, "symmetry": "Bg", "area_percent_of_strongest": "<1", "kinetic_energy_and_motion": "B 71%, O 28%; stretches B–O"}, {"frequency_cm-1": 1376, "symmetry": "Ag", "area_percent_of_strongest": 4, "kinetic_energy_and_motion": "B 73%, O 26%; stretches B–O"}, {"frequency_cm-1": 1441, "symmetry": "Ag", "area_percent_of_strongest": 36, "kinetic_energy_and_motion": "B 70%, O 29%; stretches B–O"}, {"frequency_cm-1": 1493, "symmetry": "Bg", "area_percent_of_strongest": 4, "kinetic_energy_and_motion": "B 70%, O 29%; stretches B–O antisymmetrically"}], "optical_modes_by_where_symmetry_allows_them": {"Raman": "18Ag + 21Bg", "infrared": "17Au + 19Bu"}, "mean_electronic_permittivity": 2.45}, "ground_state": {"method": "r²SCAN", "program": "dft", "energy_above_hull_meV_per_atom": 8, "magnetic_order": "none"}, "notes_on_the_results": {"notes": ["The line at 874 cm⁻¹ is 90% as strong as the strongest, so a small error could make them change places.", "In the vibration at 357 cm⁻¹, with the largest move of an atom taken as 0.1 Å, the first-order changes of length include 0.00 to +0.02 Å for B–O (1.33 to 1.41 Å long, and changing most at 1.41), 0.00 to +0.03 Å for Be–O (1.56 to 1.68 Å long, and changing most at 1.56) and −0.07 to +0.03 Å for K–O (2.78 to 2.84 Å long, and changing most at 2.83).", "For the three strongest lines, the sites with at least 15% of the kinetic energy are: O3 (55%) in the Ag line at 357 cm⁻¹; O2 (34%), O1 (32%) and O4 (17%) in the Ag line at 874 cm⁻¹; O2 (58%) and K (24%) in the Bg line at 120 cm⁻¹. An element's sites are numbered in the structure's order.", "A separate calculation of its harmonic spectrum, by frozen waves, found no imaginary mode at its own wavevectors."]}, "run_times": {"this_property": ["r²SCAN DFPT Γ-point phonons, permittivity and Born charges with their ground state (26 atoms, 36 k-points, further k-points of its own for the field's response): 35 s on 16 vCPUs (AMD EPYC).", "r²SCAN DFPT Raman tensors and χ⁽²⁾ with their ground state (26 atoms, 3×3×3 k-mesh, further k-points of its own for the field's response): 49 s on 16 vCPUs (AMD EPYC).", "Together these used 22 vCPU-minutes."]}}